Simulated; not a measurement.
{"formula": "RhAs3", "space_group": "Im-3", "property": "Seebeck coefficient against doping and temperature", "of": {"carriers": "electrons"}, "method": {"name": "Boltzmann equation at a constant relaxation time, on HSE06's bands with spin–orbit coupling, as our own script fitted them to its levels and r²SCAN's", "program": "The DFT code and BoltzTraP2 26.3.1", "known_error": "In our tests on five undoped semimetals at 300 K, it had the wrong sign in two, and missed the measured coefficients by 8 to 79 μV/K, while it gave another, Fe₂VAl, a false gap of about 1 eV. In later tests with the DFT code on ScAs and WSi₂, whose bands overlap by over 1 eV, it had the right signs, and missed their small coefficients by up to 7 μV/K. In our tests on 16 doped crystals with gaps under 1 eV in r²SCAN, it missed 66 measured coefficients by 20 μV/K in the median, and nine in ten by under 70."}, "notes": ["BoltzTraP2 interpolated the bands from 187 k-points that symmetry leaves distinct, and misses further points near the edges by about 3 meV.", "The undoped values hang on the gap, and the coefficient above all on the assumption that electrons and holes have the same relaxation time.", "Each mass is that of one parabolic band with as many electrons and the same conductivity or Seebeck coefficient. Those are of the electrons alone, and count the undoped crystal's own among them.", "While one sign of carrier conducts, the coefficient depends on how the relaxation time changes with energy, and not on its length. The second set of values has scattering in proportion to the density of states, which in doped crystals missed measurements by more, nearly always falling short, and sometimes had the wrong sign.", "Doping only moves the Fermi level in the static crystal's bands, which is crude at 10²¹ per cm³. Phonon drag and polarons are left out, and whether the crystal can be so doped or so heated isn't calculated."], "caution": "Some of these results are doubtful; see the notes after them.", "structure": {"cell": {"a": 8.499}, "sites": [["Rh", "8c", 0.25, 0.25, 0.25], ["As", "24g", 0, 0.1457, 0.3485]], "relaxed_in": "r²SCAN", "starting_structure": "a measured one from the Crystallography Open Database"}, "values": {"net_doping_per_cm3": [1e+18, 1e+19, 1e+20, 1e+21], "seebeck_coefficient_microvolt_per_K": {"300 K": [10, -294, -257, -69], "600 K": [44, -43, -274, -130], "900 K": [46, 17, -208, -172]}, "seebeck_coefficient_with_scattering_by_density_of_states_microvolt_per_K": {"300 K": [30, 105, 225, -45], "600 K": [11, 22, 96, 104], "900 K": [12, 16, 51, 138]}, "conductivity_over_relaxation_time_1e18_per_ohm_m_s": {"300 K": [0.39, 0.5, 3.6, 30], "600 K": [1.6, 1.4, 3.3, 26], "900 K": [3.3, 3.1, 3.7, 24]}, "undoped_seebeck_coefficient_microvolt_per_K": {"300 K": 55, "600 K": 51, "900 K": 49}, "undoped_seebeck_coefficient_with_scattering_by_density_of_states_microvolt_per_K": {"300 K": 14, "600 K": 10, "900 K": 12}, "undoped_conductivity_over_relaxation_time_1e18_per_ohm_m_s": {"300 K": 0.46, "600 K": 1.6, "900 K": 3.3}, "undoped_carriers_of_each_sign_per_cm3": {"300 K": 7.9e+17, "600 K": 5.3e+18, "900 K": 1.5e+19}, "fermi_level_above_the_conduction_band_bottom_eV": {"300 K": [-0.12, -0.07, -0.01, 0.1], "600 K": [-0.22, -0.18, -0.08, 0.08], "900 K": [-0.31, -0.28, -0.16, 0.05]}, "conductivity_mass_in_electron_masses": {"300 K": [0.77, 0.77, 0.78, 0.95], "600 K": [0.93, 0.93, 0.94, 1.1], "900 K": [1.1, 1.1, 1.1, 1.2]}, "seebeck_mass_in_electron_masses": {"300 K": [3.5, 3.5, 3.4, 2.4], "600 K": [2.8, 2.8, 2.8, 2.5], "900 K": [2.7, 2.7, 2.6, 2.6]}, "highest_power_factor_over_relaxation_time_1e10_W_per_m_K2_s": {"300 K": 29, "600 K": 47, "900 K": 70}, "doping_at_that_power_factor_per_cm3": {"300 K": 3e+20, "600 K": 6e+20, "900 K": 1e+21}, "seebeck_coefficient_at_that_power_factor_microvolt_per_K": {"300 K": -178, "600 K": -170, "900 K": -172}, "gap_of_these_bands_eV": 0.04}, "ground_state": {"method": "r²SCAN", "program": "dft", "energy_above_hull_meV_per_atom": 0, "magnetic_order": "none"}, "notes_on_the_results": {"notes": ["The bands are r²SCAN's, corrected by a fit to HSE06's own levels at 58 k-points. Near the edges the fit misses a point that is left out of it by about 22 meV, on average.", "The bands have a gap of 0.04 eV, against next to no gap or overlap in r²SCAN with spin–orbit coupling. A narrow gap or an overlap can change much with the method, and these results with it.", "Within 0.3 eV of their bottom, the conduction bands have minima at Γ (one valley), at a point near k = (0.3, 0, 0.13) (6 valleys, 0.02 eV higher), at Γ (one valley, 0.03 eV higher), at Γ (one valley, 0.10 eV higher) and further off at other points. Here k is in the reciprocal axes of the conventional cell. Near the conduction band's bottom the fit misses one of HSE06's own levels by 61 meV, so a valley there may be only the fit's, and the electrons' masses and coefficients may be well off. Valleys with a barrier of under 15 meV between them count as one.", "If the real crystal has a gap, even HSE06 may leave it too narrow or closed, since the structure was relaxed without one, which can move the bonds that set it.", "The undoped crystal's own electrons and holes change the coefficient by 10 μV/K or more up to 10¹⁹ per cm³ at 300 K, up to 10²⁰ at 600 K and up to 10²⁰ at 900 K, and the second set's often at heavier doping and lower temperature too. Those values, of which some even have their sign reversed, hang on the gap, and on giving electrons and holes the same relaxation time.", "The highest power factor is sought among the dopings of 10¹⁷ to 10²¹ per cm³ that give the coefficient the carriers' own sign, and leave the Fermi level within 0.5 eV of the gap. At 900 K it is still rising at one of those limits.", "The remaining notes are on the crystal's structure and ground state.", "The ground state's bands, in r²SCAN, touch or overlap only slightly, and that functional can close a real gap."]}, "run_times": {"this_property": ["r²SCAN+SOC single point with band energies, 7 runs (16 atoms, 6×6×6 k-mesh): from 10 s (bands at 4 k-points) to 63 s (bands at 64 k-points) on 16 vCPUs (AMD EPYC), summing to 4.1 min.", "Gaussian-process model of a hybrid's correction to the bands, 5 runs: 1 to 2 s each on 4 vCPUs (Intel Xeon), summing to 9 s.", "HSE06+SOC single point with band energies, 9 runs (16 atoms, 3×3×3 k-mesh, bands at 6 k-points, light settings): 2.0 to 2.8 min each on 32 vCPUs (AMD EPYC), summing to 21 min.", "BoltzTraP2, band interpolation and Boltzmann transport (16 atoms, 9 bands, 187 irreducible k-points): 5 s on 4 vCPUs (Intel Xeon).", "BoltzTraP2, band interpolation and search for valleys (16 atoms, 9 bands, 187 irreducible k-points): 6 s on 4 vCPUs (Intel Xeon).", "Together these used 12 vCPU-hours."]}}